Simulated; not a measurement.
{"formula": "SrCaCd2F8", "space_group": "I-4m2", "property": "relaxed structure and formation energy", "method": {"name": "r²SCAN", "program": "dft", "known_error": "On oxides and halides in our tests, it missed measured formation enthalpies by 0.07 eV per atom and volumes by 1% on average. Its competing phases and elements may have used any of our builds. Put on one zero, their energies agreed within 0.13 meV per atom in nine of ten, but about one magnetic run in fifty ended in another state."}, "notes": ["A learned potential took the relaxation's first steps, and DFT finished it. No distortion of lower symmetry was looked for, except any that an order of spins or orbitals brings, so the crystal may be unstable against one.", "The hull is built from a list of measured and predicted phases of these elements, in the same method. Most of those were relaxed by a learned potential and then loosely by DFT, which in a few left the potential's cell as it was.", "A label such as Cd1 counts that element's sites, in the structure's order.", "The formation energy is relative to fcc Sr (ferromagnetic in r²SCAN, unlike the real metal; the moments lower that metal by about 8 meV per Sr atom), fcc Ca, hcp Cd and F₂ molecules.", "Our list of phases has no other structure of this formula, so none was compared.", "The gap of a halide in r²SCAN is typically 25 to 35% too narrow, by our tests."], "structure": {"cell": {"a": 5.506, "c": 10.994}, "sites": [["Sr", "2a", 0, 0, 0], ["Ca", "2c", 0, 0.5, 0.25], ["Cd", "2b", 0, 0, 0.5], ["Cd", "2d", 0, 0.5, 0.75], ["F", "16j", 0.2428, 0.2416, 0.3717]], "relaxed_in": "r²SCAN", "before_relaxation": {"source": "a calculated one from the Alexandria database", "space_group": "I-4m2", "cell": {"a": 5.588, "c": 11.172}, "sites": [["Sr", "2a", 0, 0, 0], ["Ca", "2c", 0, 0.5, 0.25], ["Cd", "2b", 0, 0, 0.5], ["Cd", "2d", 0, 0.5, 0.75], ["F", "16j", 0.243, 0.2433, 0.3718]]}}, "values": {"formation_energy_eV_per_atom": -3.352, "energy_above_hull_meV_per_atom": 17, "cohesive_energy_eV_per_atom": 4.44, "band_gap_eV": 5.07, "gap_is_direct": true, "least_direct_gap_eV": 5.07, "density_g_per_cm3": 5.03, "volume_Å3_per_atom": 13.89, "magnetic_order": "none", "dimensions_of_bonding": 3, "is_polar": false, "nearest_neighbours_Å": {"Cd–F": 2.36, "Ca–F": 2.37, "Sr–F": 2.45}, "neighbours": {"Sr": "8 F at 2.45 Å [SrF₈ cube]", "Ca": "8 F at 2.37 Å [CaF₈ cube]", "Cd1": "8 F at 2.36 Å [CdF₈ cube]", "Cd2": "8 F at 2.36 Å [CdF₈ cube]", "F": "2 Cd at 2.36 Å, 1 Ca at 2.37 Å and 1 Sr at 2.45 Å"}, "shortest_distances_of_other_pairs_Å": {"Sr–Ca": 3.89, "Sr–Cd": 3.89, "Ca–Cd": 3.89, "Cd–Cd": 3.89}, "lowest_mixture_of_other_formulas": [{"formula": "CdF2", "space_group": "Fm-3m", "share_of_atoms": 0.5, "formation_energy_eV_per_atom": -2.495, "structure_is_from": "the Materials Project"}, {"formula": "CaF2", "space_group": "Fm-3m", "share_of_atoms": 0.25, "formation_energy_eV_per_atom": -4.245, "structure_is_from": "the Materials Project"}, {"formula": "SrF2", "space_group": "Fm-3m", "share_of_atoms": 0.25, "formation_energy_eV_per_atom": -4.24, "structure_is_from": "the Materials Project"}], "energy_above_that_mixture_meV_per_atom": 17}, "notes_on_the_results": {"notes": ["Through its 8 F, Sr shares edges with 4 Ca and 8 Cd. Through its 8 F, Ca shares edges with 4 Sr and 8 Cd. Through its 8 F, each Cd shares edges with 4 Sr, 4 Ca and 4 Cd.", "No moments survive from a start with parallel spins.", "The band gap is direct, at Γ. The valence bands are as high at a point near k = (0.36, 0, 1), to within 0.01 eV. Here k is in the reciprocal axes of the conventional cell."]}, "run_times": {"relaxation_and_ground_state": ["The learned potential PET-MAD, first guess at the structure, which DFT may not use (12 atoms): 10 s on 4 vCPUs (AMD EPYC).", "r²SCAN single point, 2 runs (12 atoms): 22 s (245 k-points) and 26 s (75 k-points, spin-polarised) on 4 vCPUs (Intel Xeon).", "r²SCAN relaxation (12 atoms, 75 k-points, 5 steps): 17 s on 4 vCPUs (Intel Xeon).", "r²SCAN single point with band energies, 2 runs (12 atoms, 75 k-points): 13 s (bands at 17 k-points) and 25 s (bands at 62 k-points) on 4 vCPUs (Intel Xeon).", "Together these used 7.5 vCPU-minutes."]}}